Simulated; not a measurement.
{"formula": "PbF2", "space_group": "Fm-3m", "property": "relaxed structure and ground state", "method": {"name": "r²SCAN-L", "program": "VASP 6.6.1", "in_general": "The crystal is relaxed with density functional theory in VASP, a plane-wave PAW code, using r²SCAN-L, a meta-GGA functional that takes the density's Laplacian in place of the orbitals' kinetic energy, with spin. DFT starts from a learned potential's guess (PET-MAD or PET-OMat) where that lies near the starting structure, and from the starting structure too where the guess goes far. A few collinear magnetic orders are tried wherever a moment survives, and the relaxation keeps the starting symmetry unless such an order lowers it. All this is at 0 K, for perfectly ordered crystals, without zero-point energy, spin–orbit coupling, a Hubbard U or long-range dispersion forces. VASP gives the energies, forces and stresses, and our own optimiser moves the atoms and the cell, with the stress corrected for the finite cutoff. With moments it converges badly in VASP at these settings. In our tests on 16 small magnets a tenth of its runs failed, and only four crystals had a result after four or more hours on 16 CPUs. Four elements that it doesn't take here converged in it to energies that seem too low by over 0.1 eV per atom, and a compound could do the same.", "caveats": ["Spin–orbit coupling, which is left out, may narrow this gap. In our tests on 186 insulators with lead, pooled over methods from PBE and r²SCAN to hybrids and G₀W₀, it took 0.3 eV off the gap in the median, and up to 1.4.", "In our tests this functional took one or more elements, which it isn't run on, to energies that seem too low by over 0.1 eV per atom. A compound could do the same."]}, "structure": {"cell": {"a": 5.939}, "sites": [["Pb", "4a", 0, 0, 0], ["F", "8c", 0.25, 0.25, 0.25]], "relaxed_in": "r²SCAN-L", "starting_structure": "a measured one from the Crystallography Open Database", "before_relaxation": {"space_group": "Fm-3m", "cell": {"a": 5.94}, "sites": [["Pb", "4a", 0, 0, 0], ["F", "8c", 0.25, 0.25, 0.25]]}}, "values": {"volume_Å3_per_atom": 17.46, "density_g_per_cm3": 7.77, "formation_energy_eV_per_atom": -2.488, "band_gap_eV": 4.68, "least_direct_gap_eV": 4.83, "magnetic_order": "none"}, "measured": ["Measured at an unlisted temperature: a = 5.940 Å (Achary and Tyagi, Powder Diffraction, 2005; COD 9014557). The relaxed volume is 0.1% smaller."], "notes_on_the_results": {"notes": ["Relaxed PbF₂: space group Fm-3m, 3 atoms in the primitive cell, 17.46 Å³ per atom, 7.77 g/cm³", "Neighbours: Pb has 8 F at 2.57 Å [PbF₈ cube]. F has 4 Pb at 2.57 Å.", "Formation energy: −2.488 eV per atom, from fcc Pb (space group Fm-3m) and F₂ molecules.", "Magnetism: no moments survive from a start with parallel spins.", "Band gap (r²SCAN-L): 4.68 eV, indirect, from W to X. The least direct gap is 4.83 eV, at X. Spin–orbit coupling, which is left out, may narrow this gap. In our tests on 186 insulators with lead, pooled over methods from PBE and r²SCAN to hybrids and G₀W₀, it took 0.3 eV off the gap in the median, and up to 1.4."]}, "run_times": {"this_calculation": ["VASP, r²SCAN-L single point (3 atoms, 5×5×5 k-mesh, spin-polarised, light settings): 21 s on 4 vCPUs (Intel Xeon).", "The learned potential PET-OMat, finite-difference Hessian to precondition DFT's relaxation, 2 runs (3 atoms): 8 to 9 s each on 4 vCPUs (AMD EPYC).", "VASP, r²SCAN-L relaxation, 2 runs (3 atoms, 3 steps): 70 s (5×5×5 k-mesh) and 71 s (7×7×7 k-mesh) on 4 vCPUs (Intel Xeon).", "VASP, r²SCAN-L single point with band energies (3 atoms, 6×6×6 k-mesh, bands at 56 k-points): 1.9 min on 4 vCPUs (AMD EPYC).", "Together these used 20 vCPU-minutes."]}}